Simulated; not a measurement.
{"material": "amorphous Si₇₈Al₂₂ oxynitride with 76% N", "nominal_atomic_percent": {"Al": 9.28, "N": 43.93, "O": 13.87, "Si": 32.92}, "how_its_cells_were_made": "The learned potential PET-MAD-S 1.6 cooled 6 melts of about 102 atoms (starting temperature 3800 to 4200 K) at 84 to 92 K/ps, with its pressure corrected to DFT's, to 45% of their starting temperature, and then to 300 K in a few ps. VASP, in r²SCAN+rVV10 without spin, then relaxed each glass's atoms and volume at 0 K. Springs kept the hot anions from pairing. So fast a quench leaves more disorder than a real glass has, and the composition may really crystallise or unmix.", "cell": "Number 1 of 6. One cell's values scatter about the glass's.", "atoms_in_the_cell": {"Al": 9, "N": 45, "O": 14, "Si": 34}, "structure": {"method": "A learned potential's quench, last relaxed in r²SCAN+rVV10 by our DFT code.", "cubic_cell_side_angstrom": 10.507, "positions_angstrom": {"Al": [[7.48, 1.2, 10.06], [5.97, 0.82, 4.39], [3.57, 2.2, 2.02], [6.18, 2.13, 1.83], [0.03, 5.92, 5.09], [4.82, 10.0, 0.81], [7.19, 6.88, 7.97], [7.49, 4.59, 3.9], [2.73, 10.38, 5.27]], "N": [[3.55, 2.11, 9.08], [5.03, 2.23, 3.45], [7.23, 0.71, 3.03], [0.53, 2.25, 5.15], [3.07, 3.91, 4.81], [2.68, 8.58, 5.56], [4.2, 5.59, 6.65], [6.81, 4.51, 2.22], [8.55, 3.05, 4.01], [9.7, 4.69, 1.06], [3.0, 7.47, 8.14], [1.59, 6.07, 6.0], [5.22, 6.51, 1.15], [10.07, 1.1, 2.66], [8.51, 9.97, 0.92], [8.77, 7.71, 7.52], [1.91, 2.77, 2.6], [7.74, 5.07, 7.74], [1.94, 0.25, 3.71], [0.94, 9.49, 1.38], [9.95, 8.29, 9.94], [5.95, 4.67, 4.88], [3.96, 4.67, 2.71], [1.1, 6.34, 0.67], [5.77, 0.93, 0.33], [4.97, 7.17, 4.14], [8.18, 0.05, 8.76], [7.99, 2.4, 1.19], [5.89, 9.01, 1.94], [4.22, 10.11, 7.81], [6.63, 0.48, 6.21], [9.27, 3.3, 8.82], [0.63, 8.37, 7.35], [3.37, 8.5, 2.76], [1.21, 3.59, 9.93], [6.52, 2.49, 8.96], [2.12, 3.69, 7.25], [1.01, 1.53, 8.1], [4.63, 10.04, 4.91], [9.92, 7.31, 2.21], [4.42, 8.63, 10.2], [7.18, 7.94, 9.69], [10.42, 5.78, 8.69], [4.82, 3.23, 0.79], [10.06, 7.72, 4.95]], "O": [[8.74, 5.88, 4.0], [0.94, 5.23, 3.37], [10.35, 1.21, 10.48], [5.45, 6.44, 8.93], [9.81, 4.4, 6.12], [3.39, 0.41, 1.52], [7.95, 8.64, 3.45], [2.29, 10.01, 9.23], [7.31, 4.66, 10.25], [8.71, 2.0, 6.6], [6.27, 7.21, 6.46], [3.45, 4.91, 9.19], [9.17, 10.06, 6.16], [2.68, 1.13, 6.47]], "Si": [[0.13, 2.34, 9.34], [2.37, 4.25, 3.28], [9.71, 8.54, 6.37], [2.58, 3.57, 8.9], [5.25, 10.15, 6.53], [5.21, 4.82, 1.52], [5.42, 6.17, 5.55], [1.97, 7.58, 6.7], [2.71, 0.79, 8.29], [9.4, 4.73, 7.79], [0.37, 5.07, 10.2], [2.35, 9.82, 2.34], [0.1, 5.79, 1.99], [2.74, 4.85, 6.17], [0.31, 7.94, 0.85], [8.16, 0.49, 7.06], [9.44, 2.83, 5.44], [1.45, 2.27, 6.62], [9.07, 7.52, 3.64], [8.55, 1.84, 2.78], [10.17, 7.48, 8.47], [4.92, 7.65, 2.42], [5.1, 2.24, 9.86], [4.67, 3.83, 4.11], [4.01, 6.12, 8.24], [3.49, 8.94, 8.86], [10.15, 0.17, 1.2], [5.68, 7.48, 10.26], [8.06, 4.15, 1.07], [7.41, 9.65, 2.28], [0.98, 1.64, 3.53], [7.52, 3.81, 8.86], [3.89, 8.44, 4.43], [8.4, 9.12, 9.79]]}}, "density": {"method": "The volume that VASP's r²SCAN+rVV10 gave after the learned potential's quench.", "known_error": "It was 4% from the measured density (root mean square) in 45 oxide glasses and dense films.", "g_per_cm3": 2.94}, "thermal_conductivity": {"method": "Calculated by the harmonic theory of Allen and Feldman, in r²SCAN+rVV10 without spin, by our plane-wave PAW DFT code. That relaxed the cell's atoms again at its volume, to 0.003 eV/Å, and found its force constants by perturbation theory, at 500 eV and Γ. They were interpolated to 4×4×4 wavevectors, with the long-ranged forces of the Born charges. A mode's diffusivity sums its couplings to the others by the heat flux, and we gave that sum's delta function a Gaussian's standard deviation of 1.7 meV, which is four spacings of the lower half of the modes. The modes have Bose–Einstein statistics, and the structure is frozen at every temperature. Anharmonicity, the long free paths of sound waves, any electrons' heat and a film's interfaces are left out.", "known_error": "It usually reads low, and it failed its check on films. For about 55 bulk oxide glasses at room temperature, it gave a median 0.8 of the measured value, and 0.65 to 1.1 for eight in ten. About a quarter of those were measured as diffusivities, which we multiplied by our own heat capacities. For 19 oxide and nitride films the median was 0.8 too, but that range was 0.5 to 1.6, and it predicted the changes between one laboratory's films no better than assuming none. In–Zn and In–Ga–Zn oxides read 0.45 to 0.75, and no oxide of Hf or Zr could be checked. Other temperatures are nearly unchecked, and the cold values can be much lower still, as Si₃N₄'s was at 100 K.", "cautions": ["Some of these results are doubtful; see the notes after them."], "at_300_k_w_per_m_k": 1.34, "along_x_y_and_z_at_300_k_w_per_m_k": [1.24, 1.44, 1.34], "by_temperature_w_per_m_k": {"100 K": 0.499, "150 K": 0.8, "200 K": 1.03, "250 K": 1.21, "300 K": 1.34, "400 K": 1.51, "500 K": 1.62, "600 K": 1.68}, "notes_on_the_results": {"cautions": ["In this cell, halving or doubling the Gaussian changes the value at 100 K by 18%."]}}, "dielectric_response": {"method": "Perturbation theory in r²SCAN+rVV10 by our DFT code, on a shifted 2×2×2 mesh, with the ions' part from the harmonic modes at Γ. One soft mode can dominate that part in a cell.", "known_error": "These weren't themselves checked against measurements. In 356 oxide cells both constants were a median 2% above those of a method in VASP, whose static constant erred by about 25% against measured oxides. That one was 1.6 to 1.8 times too high for five of nine films with much La or Zr, and only 0.4 to 0.6 of the four highest measured constants, those of Nb₂O₅, SrTa₂O₆, LaLuO₃ and a bismuth borate.", "electronic_dielectric_constant": 3.63, "static_dielectric_constant": 7.73, "mean_born_charges_e": {"Al": 2.74, "N": -2.34, "O": -2.03, "Si": 3.21}}, "run_times": ["r²SCAN+rVV10 relaxation, perturbation theory with a field and Allen–Feldman sums in our DFT code (102 atoms): 326 s on 16 vCPUs (AMD EPYC)."]}